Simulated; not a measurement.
{"material": "amorphous Ba₀.₆Ca₀.₄O₁ on GaN", "family": "amorphous insulators on GaN and silicon carbide", "design": {"channel": "GaN", "host": "Ba", "guest": "Ca", "share": 0.4, "nitrogen": 0}, "what": "one periodic stack of amorphous Ba₀.₆Ca₀.₄O₁ and GaN(0001), with two interfaces", "formula": "Ba30Ca20Ga120H18N120O59", "method": "Quenched from the melt with the learned potential PET-MAD, and partly relaxed in r²SCAN with the channel's inner planes held. The barriers use this stack's line-up, HSE06 edges for the channel, and dielectric-dependent PBE0 edges for the vibrating glass. The channel is two mirrored halves, whose backs are capped with hydrogen and face each other across a gap.", "check_against_measurements": {"summary": "Barriers for holes were compared with 18 photoemission values from three groups, mostly of simple oxides on GaN. A change of insulator within one group's values was 0.63 eV off, against 1.03 eV for predicting no change, but among the metal oxides alone it was hardly better than predicting no change. Barriers for electrons failed the same check (1.6 eV off, no better than no change), and oxynitrides, the interface's own dipole and the other properties are unchecked.", "properties": {"barrier for holes": {"bar": "missed, with an error in a change of 0.63 eV, where 0.5 was allowed and predicting no change gives 1.03", "least_change_taken_as_resolved": "0.65 eV"}}, "failed": {"barrier for electrons": "an error in a change of 1.63 eV, against a bar of 0.50 and 1.60 for predicting no change"}}, "known_limit": "Against 12 measured cases on GaN and SiC, ten of this method's conduction edges were within about 0.8 eV, as often high as low. MgO's was about 3 eV too low, and that of an oxide of Al and Ti 1.5 eV too high. So a change in the barrier for electrons between insulators was no better than predicting none.", "caveats": ["By our own rule, a cell is partly crystallised if its cations' strongest Bragg peak is over half a perfect crystal's. Glassy ones have 0.15 to 0.4 of it, and some lie between.", "The hybrid's gaps of these glasses can miss those of real films by about 2 eV either way. Silica's is 9.9 eV against a measured 8.9 (Afanas'ev and Stesmans, 2000), and MgO's barriers on GaN are 2.3 eV for holes and 0.1 for electrons, against a measured 1.2 and 2.8 (Supardan and colleagues, 2019)."], "quench_ps": 13.8, "partly_crystallised": false, "strongest_bragg_peak_of_the_cations": 0.197, "barriers_ev": {"electrons": 1.087, "holes": -0.019}, "r2scan_gap_at_one_k_point_ev": 1.718, "largest_force_left_ev_angstrom": 0.256, "structure_from_learned_potential": {"lattice_angstrom": [[9.567, 5.524, 0.0], [-9.567, 5.524, 0.0], [0.0, 0.0, 53.578]], "sites_fractional": [["Ga", 0.9998, 0.4979, 0.5152], ["Ga", 0.1702, 0.8335, 0.525], ["Ga", 0.005, 0.0036, 0.528], ["Ga", 0.1512, 0.328, 0.5247], ["Ga", 0.3334, 0.6585, 0.5278], ["Ga", 0.34, 0.1675, 0.5252], ["Ga", 0.5021, 0.501, 0.5269], ["Ga", 0.6754, 0.8377, 0.5279], ["Ga", 0.4939, 0.9947, 0.5145], ["Ga", 0.6647, 0.3275, 0.5151], ["Ga", 0.8346, 0.6578, 0.5259], ["Ga", 0.8242, 0.1743, 0.5241], ["N", 0.1695, 0.6645, 0.5123], ["N", 0.3296, 0.9995, 0.5102], ["N", 0.17, 0.1672, 0.5135], ["N", 0.3299, 0.4934, 0.5134], ["N", 0.5009, 0.8289, 0.5133], ["N", 0.5017, 0.3363, 0.5114], ["N", 0.6703, 0.6684, 0.5138], ["N", 0.8375, 0.0077, 0.5141], ["N", 0.6594, 0.1604, 0.5078], ["N", 0.8316, 0.4957, 0.5096], ["N", 0.0001, 0.8317, 0.5138], ["N", 0.9912, 0.3289, 0.5093], ["Ga", 0.1706, 0.6696, 0.4749], ["Ga", 0.3302, 0.0006, 0.474], ["Ga", 0.166, 0.1659, 0.4765], ["Ga", 0.3327, 0.4986, 0.4766], ["Ga", 0.5008, 0.8287, 0.4753], ["Ga", 0.4967, 0.334, 0.4747], ["Ga", 0.6669, 0.6668, 0.4768], ["Ga", 0.8344, 0.0002, 0.4769], ["Ga", 0.6681, 0.166, 0.4721], ["Ga", 0.8334, 0.5022, 0.4729], ["Ga", 0.9997, 0.8341, 0.4767], ["Ga", 0.9997, 0.3306, 0.4735], ["N", 0.0, 0.5, 0.4633], ["N", 0.1667, 0.8333, 0.4633], ["N", 0.0, 0.0, 0.4633], ["N", 0.1667, 0.3333, 0.4633], ["N", 0.3333, 0.6667, 0.4633], ["N", 0.3333, 0.1667, 0.4633], ["N", 0.5, 0.5, 0.4633], ["N", 0.6667, 0.8333, 0.4633], ["N", 0.5, 0.0, 0.4633], ["N", 0.6667, 0.3333, 0.4633], ["N", 0.8333, 0.6667, 0.4633], ["N", 0.8333, 0.1667, 0.4633], ["Ga", 0.0, 0.5, 0.4267], ["Ga", 0.1667, 0.8333, 0.4267], ["Ga", 0.0, 0.0, 0.4267], ["Ga", 0.1667, 0.3333, 0.4267], ["Ga", 0.3333, 0.6667, 0.4267], ["Ga", 0.3333, 0.1667, 0.4267], ["Ga", 0.5, 0.5, 0.4267], ["Ga", 0.6667, 0.8333, 0.4267], ["Ga", 0.5, 0.0, 0.4267], ["Ga", 0.6667, 0.3333, 0.4267], ["Ga", 0.8333, 0.6667, 0.4267], ["Ga", 0.8333, 0.1667, 0.4267], ["N", 0.1667, 0.6667, 0.4148], ["N", 0.3333, 1.0, 0.4148], ["N", 0.1667, 0.1667, 0.4148], ["N", 0.3333, 0.5, 0.4148], ["N", 0.5, 0.8333, 0.4148], ["N", 0.5, 0.3333, 0.4148], ["N", 0.6667, 0.6667, 0.4148], ["N", 0.8333, 1.0, 0.4148], ["N", 0.6667, 0.1667, 0.4148], ["N", 0.8333, 0.5, 0.4148], ["N", 0.0, 0.8333, 0.4148], ["N", 1.0, 0.3333, 0.4148], ["Ga", 0.1667, 0.6667, 0.3783], ["Ga", 0.3333, 1.0, 0.3783], ["Ga", 0.1667, 0.1667, 0.3783], ["Ga", 0.3333, 0.5, 0.3783], ["Ga", 0.5, 0.8333, 0.3783], ["Ga", 0.5, 0.3333, 0.3783], ["Ga", 0.6667, 0.6667, 0.3783], ["Ga", 0.8333, 1.0, 0.3783], ["Ga", 0.6667, 0.1667, 0.3783], ["Ga", 0.8333, 0.5, 0.3783], ["Ga", 0.0, 0.8333, 0.3783], ["Ga", 1.0, 0.3333, 0.3783], ["N", 0.0, 0.5, 0.3663], ["N", 0.1667, 0.8333, 0.3663], ["N", 0.0, 0.0, 0.3663], ["N", 0.1667, 0.3333, 0.3663], ["N", 0.3333, 0.6667, 0.3663], ["N", 0.3333, 0.1667, 0.3663], ["N", 0.5, 0.5, 0.3663], ["N", 0.6667, 0.8333, 0.3663], ["N", 0.5, 0.0, 0.3663], ["N", 0.6667, 0.3333, 0.3663], ["N", 0.8333, 0.6667, 0.3663], ["N", 0.8333, 0.1667, 0.3663], ["Ga", 0.0, 0.5, 0.3298], ["Ga", 0.1667, 0.8333, 0.3298], ["Ga", 0.0, 0.0, 0.3298], ["Ga", 0.1667, 0.3333, 0.3298], ["Ga", 0.3333, 0.6667, 0.3298], ["Ga", 0.3333, 0.1667, 0.3298], ["Ga", 0.5, 0.5, 0.3298], ["Ga", 0.6667, 0.8333, 0.3298], ["Ga", 0.5, 0.0, 0.3298], ["Ga", 0.6667, 0.3333, 0.3298], ["Ga", 0.8333, 0.6667, 0.3298], ["Ga", 0.8333, 0.1667, 0.3298], ["N", 0.1667, 0.6667, 0.3178], ["N", 0.3333, 1.0, 0.3178], ["N", 0.1667, 0.1667, 0.3178], ["N", 0.3333, 0.5, 0.3178], ["N", 0.5, 0.8333, 0.3178], ["N", 0.5, 0.3333, 0.3178], ["N", 0.6667, 0.6667, 0.3178], ["N", 0.8333, 1.0, 0.3178], ["N", 0.6667, 0.1667, 0.3178], ["N", 0.8333, 0.5, 0.3178], ["N", 0.0, 0.8333, 0.3178], ["N", 1.0, 0.3333, 0.3178], ["H", 0.3333, 1.0, 0.2988], ["H", 0.1667, 0.1667, 0.2988], ["H", 0.3333, 0.5, 0.2988], ["H", 0.5, 0.8333, 0.2988], ["H", 0.6667, 0.6667, 0.2988], ["H", 0.6667, 0.1667, 0.2988], ["H", 0.8333, 0.5, 0.2988], ["H", 0.0, 0.8333, 0.2988], ["H", 1.0, 0.3333, 0.2988], ["Ga", 0.9994, 0.4998, 0.0072], ["Ga", 0.1457, 0.8236, 0.0033], ["Ga", 0.9992, 0.0084, 0.01], ["Ga", 0.1684, 0.3432, 0.9951], ["Ga", 0.333, 0.6708, 0.9976], ["Ga", 0.3173, 0.15, 0.9971], ["Ga", 0.5022, 0.4943, 0.9954], ["Ga", 0.6671, 0.8298, 0.9965], ["Ga", 0.496, 0.9999, 0.9977], ["Ga", 0.6759, 0.3406, 0.9983], ["Ga", 0.8537, 0.6755, 0.0035], ["Ga", 0.8296, 0.1661, 0.9975], ["N", 0.1667, 0.6666, 0.013], ["N", 0.3233, 0.9892, 0.0114], ["N", 0.1678, 0.1763, 0.0116], ["N", 0.3375, 0.5033, 0.0094], ["N", 0.5027, 0.8346, 0.0104], ["N", 0.4949, 0.3236, 0.0089], ["N", 0.6736, 0.6641, 0.0096], ["N", 0.827, 0.9994, 0.0117], ["N", 0.6655, 0.1682, 0.0108], ["N", 0.8349, 0.5022, 0.0143], ["N", 0.9992, 0.8448, 0.0172], ["N", 0.9984, 0.3314, 0.0113], ["Ga", 0.1694, 0.6678, 0.0496], ["Ga", 0.3337, 1.0, 0.0479], ["Ga", 0.1715, 0.172, 0.0488], ["Ga", 0.3345, 0.5006, 0.0466], ["Ga", 0.5003, 0.8339, 0.0471], ["Ga", 0.4995, 0.3325, 0.0466], ["Ga", 0.6659, 0.6661, 0.0472], ["Ga", 0.8282, 0.9992, 0.049], ["Ga", 0.6661, 0.1669, 0.0474], ["Ga", 0.8314, 0.4989, 0.0503], ["Ga", 0.0001, 0.8332, 0.0521], ["Ga", 0.0002, 0.3303, 0.0484], ["N", 0.0, 0.5, 0.0604], ["N", 0.1667, 0.8333, 0.0604], ["N", 0.0, 0.0, 0.0604], ["N", 0.1667, 0.3333, 0.0604], ["N", 0.3333, 0.6667, 0.0604], ["N", 0.3333, 0.1667, 0.0604], ["N", 0.5, 0.5, 0.0604], ["N", 0.6667, 0.8333, 0.0604], ["N", 0.5, 0.0, 0.0604], ["N", 0.6667, 0.3333, 0.0604], ["N", 0.8333, 0.6667, 0.0604], ["N", 0.8333, 0.1667, 0.0604], ["Ga", 0.0, 0.5, 0.0969], ["Ga", 0.1667, 0.8333, 0.0969], ["Ga", 0.0, 0.0, 0.0969], ["Ga", 0.1667, 0.3333, 0.0969], ["Ga", 0.3333, 0.6667, 0.0969], ["Ga", 0.3333, 0.1667, 0.0969], ["Ga", 0.5, 0.5, 0.0969], ["Ga", 0.6667, 0.8333, 0.0969], ["Ga", 0.5, 0.0, 0.0969], ["Ga", 0.6667, 0.3333, 0.0969], ["Ga", 0.8333, 0.6667, 0.0969], ["Ga", 0.8333, 0.1667, 0.0969], ["N", 0.1667, 0.6667, 0.1089], ["N", 0.3333, 1.0, 0.1089], ["N", 0.1667, 0.1667, 0.1089], ["N", 0.3333, 0.5, 0.1089], ["N", 0.5, 0.8333, 0.1089], ["N", 0.5, 0.3333, 0.1089], ["N", 0.6667, 0.6667, 0.1089], ["N", 0.8333, 1.0, 0.1089], ["N", 0.6667, 0.1667, 0.1089], ["N", 0.8333, 0.5, 0.1089], ["N", 0.0, 0.8333, 0.1089], ["N", 1.0, 0.3333, 0.1089], ["Ga", 0.1667, 0.6667, 0.1454], ["Ga", 0.3333, 1.0, 0.1454], ["Ga", 0.1667, 0.1667, 0.1454], ["Ga", 0.3333, 0.5, 0.1454], ["Ga", 0.5, 0.8333, 0.1454], ["Ga", 0.5, 0.3333, 0.1454], ["Ga", 0.6667, 0.6667, 0.1454], ["Ga", 0.8333, 1.0, 0.1454], ["Ga", 0.6667, 0.1667, 0.1454], ["Ga", 0.8333, 0.5, 0.1454], ["Ga", 0.0, 0.8333, 0.1454], ["Ga", 1.0, 0.3333, 0.1454], ["N", 0.0, 0.5, 0.1574], ["N", 0.1667, 0.8333, 0.1574], ["N", 0.0, 0.0, 0.1574], ["N", 0.1667, 0.3333, 0.1574], ["N", 0.3333, 0.6667, 0.1574], ["N", 0.3333, 0.1667, 0.1574], ["N", 0.5, 0.5, 0.1574], ["N", 0.6667, 0.8333, 0.1574], ["N", 0.5, 0.0, 0.1574], ["N", 0.6667, 0.3333, 0.1574], ["N", 0.8333, 0.6667, 0.1574], ["N", 0.8333, 0.1667, 0.1574], ["Ga", 0.0, 0.5, 0.1939], ["Ga", 0.1667, 0.8333, 0.1939], ["Ga", 0.0, 0.0, 0.1939], ["Ga", 0.1667, 0.3333, 0.1939], ["Ga", 0.3333, 0.6667, 0.1939], ["Ga", 0.3333, 0.1667, 0.1939], ["Ga", 0.5, 0.5, 0.1939], ["Ga", 0.6667, 0.8333, 0.1939], ["Ga", 0.5, 0.0, 0.1939], ["Ga", 0.6667, 0.3333, 0.1939], ["Ga", 0.8333, 0.6667, 0.1939], ["Ga", 0.8333, 0.1667, 0.1939], ["N", 0.1667, 0.6667, 0.2058], ["N", 0.3333, 1.0, 0.2058], ["N", 0.1667, 0.1667, 0.2058], ["N", 0.3333, 0.5, 0.2058], ["N", 0.5, 0.8333, 0.2058], ["N", 0.5, 0.3333, 0.2058], ["N", 0.6667, 0.6667, 0.2058], ["N", 0.8333, 1.0, 0.2058], ["N", 0.6667, 0.1667, 0.2058], ["N", 0.8333, 0.5, 0.2058], ["N", 0.0, 0.8333, 0.2058], ["N", 1.0, 0.3333, 0.2058], ["H", 0.3333, 1.0, 0.2249], ["H", 0.1667, 0.1667, 0.2249], ["H", 0.3333, 0.5, 0.2249], ["H", 0.5, 0.8333, 0.2249], ["H", 0.6667, 0.6667, 0.2249], ["H", 0.6667, 0.1667, 0.2249], ["H", 0.8333, 0.5, 0.2249], ["H", 0.0, 0.8333, 0.2249], ["H", 1.0, 0.3333, 0.2249], ["O", 0.5484, 0.517, 0.7998], ["O", 0.2827, 0.4072, 0.8544], ["Ba", 0.2779, 0.5982, 0.6402], ["Ba", 0.8656, 0.6165, 0.6368], ["O", 0.7635, 0.4064, 0.77], ["Ba", 0.4474, 0.8565, 0.7028], ["O", 0.3104, 0.6858, 0.9642], ["Ca", 0.7558, 0.1129, 0.6913], ["O", 0.6578, 0.8477, 0.6887], ["O", 0.2252, 0.7378, 0.6765], ["Ca", 0.8749, 0.2902, 0.6397], ["Ba", 0.0408, 0.6312, 0.7676], ["O", 0.9248, 0.1428, 0.6633], ["O", 0.2232, 0.8397, 0.557], ["O", 0.9475, 0.0116, 0.9043], ["O", 0.8365, 0.1518, 0.9639], ["Ca", 0.6517, 0.375, 0.8074], ["O", 0.3818, 0.1685, 0.5579], ["O", 0.5553, 0.0715, 0.6709], ["Ba", 0.3926, 0.1718, 0.7154], ["O", 0.225, 0.4444, 0.6904], ["O", 0.5256, 0.748, 0.9054], ["O", 0.3685, 0.2633, 0.6718], ["O", 0.7543, 0.47, 0.843], ["O", 0.0484, 0.1554, 0.7891], ["Ba", 0.1907, 0.9096, 0.6497], ["O", 0.8027, 0.8055, 0.8535], ["Ba", 0.4945, 0.5472, 0.6926], ["Ba", 0.9211, 0.377, 0.937], ["Ba", 0.2679, 0.3103, 0.5794], ["O", 0.5177, 0.4939, 0.9612], ["O", 0.7358, 0.3971, 0.9659], ["O", 0.8502, 0.6058, 0.5576], ["Ba", 0.2172, 0.8303, 0.9455], ["Ca", 0.625, 0.3031, 0.674], ["Ca", 0.9732, 0.5062, 0.8445], ["O", 0.7083, 0.95, 0.7936], ["Ba", 0.6367, 0.3496, 0.5791], ["Ba", 0.1974, 0.386, 0.7376], ["Ca", 0.6499, 0.0072, 0.9418], ["O", 0.021, 0.4693, 0.7329], ["Ca", 0.2054, 0.9848, 0.5826], ["Ba", 0.2558, 0.3841, 0.8098], ["O", 0.9896, 0.6902, 0.9191], ["Ba", 0.6624, 0.5606, 0.7556], ["Ba", 0.8554, 0.2233, 0.7871], ["O", 0.6203, 0.4189, 0.7118], ["O", 0.461, 0.8205, 0.6159], ["Ba", 0.5061, 0.2437, 0.9437], ["Ca", 0.0677, 0.519, 0.6921], ["Ba", 0.8902, 0.8736, 0.7059], ["Ca", 0.1034, 0.0478, 0.7587], ["Ca", 0.8675, 0.7862, 0.5808], ["Ca", 0.5434, 0.0612, 0.6294], ["Ba", 0.7056, 0.2482, 0.8736], ["Ba", 0.7904, 0.6505, 0.9454], ["Ba", 0.7554, 0.9044, 0.6416], ["Ca", 0.6136, 0.9685, 0.8293], ["Ba", 0.4848, 0.9173, 0.5747], ["O", 0.0765, 0.3087, 0.556], ["Ba", 0.0023, 0.8012, 0.8786], ["O", 0.6884, 0.8586, 0.562], ["O", 0.6745, 0.8245, 0.9623], ["O", 0.633, 0.1181, 0.7278], ["Ca", 0.8668, 0.1141, 0.5763], ["O", 0.3635, 0.0973, 0.6138], ["O", 0.6544, 0.3364, 0.6319], ["O", 0.2569, 0.0897, 0.9648], ["O", 0.9745, 0.3887, 0.8791], ["Ca", 0.7361, 0.8971, 0.8847], ["O", 0.3121, 0.8004, 0.778], ["Ba", 0.3022, 0.6241, 0.8746], ["O", 0.1415, 0.335, 0.9618], ["O", 0.4423, 0.736, 0.8313], ["Ca", 0.4332, 0.306, 0.6326], ["O", 0.1423, 0.7231, 0.8522], ["O", 0.0476, 0.7967, 0.6053], ["O", 0.3755, 0.4573, 0.616], ["O", 0.0336, 0.4964, 0.624], ["O", 0.3314, 0.1584, 0.7592], ["O", 0.7603, 0.206, 0.5539], ["O", 0.3457, 0.6555, 0.5614], ["Ca", 0.5235, 0.6476, 0.591], ["Ca", 0.7772, 0.3534, 0.7282], ["Ba", 0.8864, 0.8955, 0.8069], ["Ba", 0.083, 0.6001, 0.5802], ["O", 0.9479, 0.8326, 0.6653], ["O", 0.082, 0.4946, 0.8077], ["O", 0.4879, 0.0177, 0.9639], ["O", 0.9336, 0.8072, 0.7615], ["Ba", 0.5854, 0.5775, 0.8469], ["Ba", 0.483, 0.0619, 0.7718], ["Ba", 0.0314, 0.2067, 0.8705], ["O", 0.0001, 0.7288, 0.9768], ["O", 0.6105, 0.1563, 0.8131], ["O", 0.4498, 0.5847, 0.737], ["O", 0.7556, 0.1102, 0.6114], ["O", 0.511, 0.4856, 0.5606], ["Ba", 0.4979, 0.728, 0.78], ["O", 0.1068, 0.12, 0.7174], ["Ca", 0.2502, 0.7258, 0.8175], ["O", 0.7203, 0.6971, 0.612], ["Ba", 0.026, 0.0848, 0.9483], ["Ca", 0.4656, 0.649, 0.9442], ["Ca", 0.1395, 0.2218, 0.6789], ["O", 0.7624, 0.07, 0.8598], ["O", 0.017, 0.0062, 0.5626], ["O", 0.841, 0.353, 0.6828], ["O", 0.6768, 0.1942, 0.9189]]}, "structure_after_r2scan": {"lattice_angstrom": [[9.567, 5.524, 0.0], [-9.567, 5.524, 0.0], [0.0, 0.0, 53.578]], "sites_fractional": [["Ga", 0.0005, 0.4989, 0.5165], ["Ga", 0.1696, 0.8341, 0.5252], ["Ga", 0.0062, 0.0048, 0.528], ["Ga", 0.1512, 0.3277, 0.5246], ["Ga", 0.3327, 0.6557, 0.5279], ["Ga", 0.3433, 0.1708, 0.5257], ["Ga", 0.5059, 0.4999, 0.5274], ["Ga", 0.6746, 0.8392, 0.5276], ["Ga", 0.4926, 0.9921, 0.5146], ["Ga", 0.6771, 0.3197, 0.5221], ["Ga", 0.8341, 0.6575, 0.5262], ["Ga", 0.8262, 0.1789, 0.522], ["N", 0.1706, 0.6655, 0.5124], ["N", 0.3298, 0.0003, 0.5106], ["N", 0.1715, 0.1683, 0.5134], ["N", 0.3317, 0.4918, 0.5136], ["N", 0.499, 0.826, 0.513], ["N", 0.5137, 0.336, 0.513], ["N", 0.6711, 0.67, 0.5139], ["N", 0.8387, 0.0105, 0.5141], ["N", 0.6576, 0.1545, 0.5071], ["N", 0.8318, 0.4947, 0.5104], ["N", 0.9995, 0.8321, 0.5137], ["N", 0.9949, 0.3322, 0.5087], ["Ga", 0.17, 0.669, 0.4753], ["Ga", 0.3303, 0.0009, 0.4744], ["Ga", 0.1668, 0.1664, 0.4767], ["Ga", 0.3334, 0.4984, 0.4769], ["Ga", 0.5006, 0.8286, 0.4754], ["Ga", 0.5011, 0.3343, 0.4763], ["Ga", 0.6671, 0.6668, 0.477], ["Ga", 0.8346, 0.0008, 0.4769], ["Ga", 0.6672, 0.1671, 0.4722], ["Ga", 0.8316, 0.5004, 0.4742], ["Ga", 0.9994, 0.8338, 0.4769], ["Ga", 0.0003, 0.3319, 0.4733], ["N", 0.0, 0.5, 0.4633], ["N", 0.1667, 0.8333, 0.4633], ["N", 0.0, 0.0, 0.4633], ["N", 0.1667, 0.3333, 0.4633], ["N", 0.3333, 0.6667, 0.4633], ["N", 0.3333, 0.1667, 0.4633], ["N", 0.5, 0.5, 0.4633], ["N", 0.6667, 0.8333, 0.4633], ["N", 0.5, 0.0, 0.4633], ["N", 0.6667, 0.3333, 0.4633], ["N", 0.8333, 0.6667, 0.4633], ["N", 0.8333, 0.1667, 0.4633], ["Ga", 0.0, 0.5, 0.4267], ["Ga", 0.1667, 0.8333, 0.4267], ["Ga", 0.0, 0.0, 0.4267], ["Ga", 0.1667, 0.3333, 0.4267], ["Ga", 0.3333, 0.6667, 0.4267], ["Ga", 0.3333, 0.1667, 0.4267], ["Ga", 0.5, 0.5, 0.4267], ["Ga", 0.6667, 0.8333, 0.4267], ["Ga", 0.5, 0.0, 0.4267], ["Ga", 0.6667, 0.3333, 0.4267], ["Ga", 0.8333, 0.6667, 0.4267], ["Ga", 0.8333, 0.1667, 0.4267], ["N", 0.1667, 0.6667, 0.4148], ["N", 0.3333, 1.0, 0.4148], ["N", 0.1667, 0.1667, 0.4148], ["N", 0.3333, 0.5, 0.4148], ["N", 0.5, 0.8333, 0.4148], ["N", 0.5, 0.3333, 0.4148], ["N", 0.6667, 0.6667, 0.4148], ["N", 0.8333, 1.0, 0.4148], ["N", 0.6667, 0.1667, 0.4148], ["N", 0.8333, 0.5, 0.4148], ["N", 0.0, 0.8333, 0.4148], ["N", 1.0, 0.3333, 0.4148], ["Ga", 0.1667, 0.6667, 0.3783], ["Ga", 0.3333, 1.0, 0.3783], ["Ga", 0.1667, 0.1667, 0.3783], ["Ga", 0.3333, 0.5, 0.3783], ["Ga", 0.5, 0.8333, 0.3783], ["Ga", 0.5, 0.3333, 0.3783], ["Ga", 0.6667, 0.6667, 0.3783], ["Ga", 0.8333, 1.0, 0.3783], ["Ga", 0.6667, 0.1667, 0.3783], ["Ga", 0.8333, 0.5, 0.3783], ["Ga", 0.0, 0.8333, 0.3783], ["Ga", 1.0, 0.3333, 0.3783], ["N", 0.0, 0.5, 0.3663], ["N", 0.1667, 0.8333, 0.3663], ["N", 0.0, 0.0, 0.3663], ["N", 0.1667, 0.3333, 0.3663], ["N", 0.3333, 0.6667, 0.3663], ["N", 0.3333, 0.1667, 0.3663], ["N", 0.5, 0.5, 0.3663], ["N", 0.6667, 0.8333, 0.3663], ["N", 0.5, 0.0, 0.3663], ["N", 0.6667, 0.3333, 0.3663], ["N", 0.8333, 0.6667, 0.3663], ["N", 0.8333, 0.1667, 0.3663], ["Ga", 0.0, 0.5, 0.3298], ["Ga", 0.1667, 0.8333, 0.3298], ["Ga", 0.0, 0.0, 0.3298], ["Ga", 0.1667, 0.3333, 0.3298], ["Ga", 0.3333, 0.6667, 0.3298], ["Ga", 0.3333, 0.1667, 0.3298], ["Ga", 0.5, 0.5, 0.3298], ["Ga", 0.6667, 0.8333, 0.3298], ["Ga", 0.5, 0.0, 0.3298], ["Ga", 0.6667, 0.3333, 0.3298], ["Ga", 0.8333, 0.6667, 0.3298], ["Ga", 0.8333, 0.1667, 0.3298], ["N", 0.1667, 0.6667, 0.3178], ["N", 0.3333, 1.0, 0.3178], ["N", 0.1667, 0.1667, 0.3178], ["N", 0.3333, 0.5, 0.3178], ["N", 0.5, 0.8333, 0.3178], ["N", 0.5, 0.3333, 0.3178], ["N", 0.6667, 0.6667, 0.3178], ["N", 0.8333, 1.0, 0.3178], ["N", 0.6667, 0.1667, 0.3178], ["N", 0.8333, 0.5, 0.3178], ["N", 0.0, 0.8333, 0.3178], ["N", 1.0, 0.3333, 0.3178], ["H", 0.3333, 1.0, 0.2988], ["H", 0.1667, 0.1667, 0.2988], ["H", 0.3333, 0.5, 0.2988], ["H", 0.5, 0.8333, 0.2988], ["H", 0.6667, 0.6667, 0.2988], ["H", 0.6667, 0.1667, 0.2988], ["H", 0.8333, 0.5, 0.2988], ["H", 0.0, 0.8333, 0.2988], ["H", 1.0, 0.3333, 0.2988], ["Ga", 0.9995, 0.5012, 0.0058], ["Ga", 0.1472, 0.825, 0.0029], ["Ga", 0.0, 0.0088, 0.0095], ["Ga", 0.1691, 0.3431, 0.9954], ["Ga", 0.3336, 0.6704, 0.998], ["Ga", 0.3182, 0.1506, 0.9973], ["Ga", 0.5024, 0.4945, 0.9958], ["Ga", 0.6682, 0.8302, 0.997], ["Ga", 0.4968, 0.9996, 0.9975], ["Ga", 0.6757, 0.3402, 0.9981], ["Ga", 0.8532, 0.6752, 0.0033], ["Ga", 0.8297, 0.1666, 0.9968], ["N", 0.167, 0.6672, 0.0129], ["N", 0.3246, 0.9897, 0.0115], ["N", 0.1685, 0.1764, 0.0118], ["N", 0.3381, 0.5034, 0.0098], ["N", 0.5035, 0.8349, 0.0107], ["N", 0.4954, 0.3238, 0.0091], ["N", 0.6738, 0.664, 0.0101], ["N", 0.8284, 0.0006, 0.0118], ["N", 0.6661, 0.1683, 0.0107], ["N", 0.835, 0.5021, 0.0141], ["N", 0.9998, 0.8452, 0.0169], ["N", 0.9984, 0.3326, 0.011], ["Ga", 0.1689, 0.6674, 0.0493], ["Ga", 0.3338, 0.9997, 0.0478], ["Ga", 0.1713, 0.1719, 0.0487], ["Ga", 0.3345, 0.5006, 0.0466], ["Ga", 0.5003, 0.834, 0.0471], ["Ga", 0.4995, 0.3323, 0.0465], ["Ga", 0.666, 0.6659, 0.0472], ["Ga", 0.8285, 0.9995, 0.0487], ["Ga", 0.6663, 0.1668, 0.0471], ["Ga", 0.8317, 0.4988, 0.0499], ["Ga", 0.0001, 0.8334, 0.0518], ["Ga", 1.0, 0.3309, 0.0479], ["N", 0.0, 0.5, 0.0604], ["N", 0.1667, 0.8333, 0.0604], ["N", 0.0, 0.0, 0.0604], ["N", 0.1667, 0.3333, 0.0604], ["N", 0.3333, 0.6667, 0.0604], ["N", 0.3333, 0.1667, 0.0604], ["N", 0.5, 0.5, 0.0604], ["N", 0.6667, 0.8333, 0.0604], ["N", 0.5, 0.0, 0.0604], ["N", 0.6667, 0.3333, 0.0604], ["N", 0.8333, 0.6667, 0.0604], ["N", 0.8333, 0.1667, 0.0604], ["Ga", 0.0, 0.5, 0.0969], ["Ga", 0.1667, 0.8333, 0.0969], ["Ga", 0.0, 0.0, 0.0969], ["Ga", 0.1667, 0.3333, 0.0969], ["Ga", 0.3333, 0.6667, 0.0969], ["Ga", 0.3333, 0.1667, 0.0969], ["Ga", 0.5, 0.5, 0.0969], ["Ga", 0.6667, 0.8333, 0.0969], ["Ga", 0.5, 0.0, 0.0969], ["Ga", 0.6667, 0.3333, 0.0969], ["Ga", 0.8333, 0.6667, 0.0969], ["Ga", 0.8333, 0.1667, 0.0969], ["N", 0.1667, 0.6667, 0.1089], ["N", 0.3333, 1.0, 0.1089], ["N", 0.1667, 0.1667, 0.1089], ["N", 0.3333, 0.5, 0.1089], ["N", 0.5, 0.8333, 0.1089], ["N", 0.5, 0.3333, 0.1089], ["N", 0.6667, 0.6667, 0.1089], ["N", 0.8333, 1.0, 0.1089], ["N", 0.6667, 0.1667, 0.1089], ["N", 0.8333, 0.5, 0.1089], ["N", 0.0, 0.8333, 0.1089], ["N", 1.0, 0.3333, 0.1089], ["Ga", 0.1667, 0.6667, 0.1454], ["Ga", 0.3333, 1.0, 0.1454], ["Ga", 0.1667, 0.1667, 0.1454], ["Ga", 0.3333, 0.5, 0.1454], ["Ga", 0.5, 0.8333, 0.1454], ["Ga", 0.5, 0.3333, 0.1454], ["Ga", 0.6667, 0.6667, 0.1454], ["Ga", 0.8333, 1.0, 0.1454], ["Ga", 0.6667, 0.1667, 0.1454], ["Ga", 0.8333, 0.5, 0.1454], ["Ga", 0.0, 0.8333, 0.1454], ["Ga", 1.0, 0.3333, 0.1454], ["N", 0.0, 0.5, 0.1574], ["N", 0.1667, 0.8333, 0.1574], ["N", 0.0, 0.0, 0.1574], ["N", 0.1667, 0.3333, 0.1574], ["N", 0.3333, 0.6667, 0.1574], ["N", 0.3333, 0.1667, 0.1574], ["N", 0.5, 0.5, 0.1574], ["N", 0.6667, 0.8333, 0.1574], ["N", 0.5, 0.0, 0.1574], ["N", 0.6667, 0.3333, 0.1574], ["N", 0.8333, 0.6667, 0.1574], ["N", 0.8333, 0.1667, 0.1574], ["Ga", 0.0, 0.5, 0.1939], ["Ga", 0.1667, 0.8333, 0.1939], ["Ga", 0.0, 0.0, 0.1939], ["Ga", 0.1667, 0.3333, 0.1939], ["Ga", 0.3333, 0.6667, 0.1939], ["Ga", 0.3333, 0.1667, 0.1939], ["Ga", 0.5, 0.5, 0.1939], ["Ga", 0.6667, 0.8333, 0.1939], ["Ga", 0.5, 0.0, 0.1939], ["Ga", 0.6667, 0.3333, 0.1939], ["Ga", 0.8333, 0.6667, 0.1939], ["Ga", 0.8333, 0.1667, 0.1939], ["N", 0.1667, 0.6667, 0.2058], ["N", 0.3333, 1.0, 0.2058], ["N", 0.1667, 0.1667, 0.2058], ["N", 0.3333, 0.5, 0.2058], ["N", 0.5, 0.8333, 0.2058], ["N", 0.5, 0.3333, 0.2058], ["N", 0.6667, 0.6667, 0.2058], ["N", 0.8333, 1.0, 0.2058], ["N", 0.6667, 0.1667, 0.2058], ["N", 0.8333, 0.5, 0.2058], ["N", 0.0, 0.8333, 0.2058], ["N", 1.0, 0.3333, 0.2058], ["H", 0.3333, 1.0, 0.2249], ["H", 0.1667, 0.1667, 0.2249], ["H", 0.3333, 0.5, 0.2249], ["H", 0.5, 0.8333, 0.2249], ["H", 0.6667, 0.6667, 0.2249], ["H", 0.6667, 0.1667, 0.2249], ["H", 0.8333, 0.5, 0.2249], ["H", 0.0, 0.8333, 0.2249], ["H", 1.0, 0.3333, 0.2249], ["O", 0.5544, 0.5141, 0.8027], ["O", 0.3049, 0.4114, 0.8593], ["Ba", 0.2815, 0.6065, 0.6404], ["Ba", 0.8642, 0.6207, 0.6383], ["O", 0.7711, 0.4043, 0.7714], ["Ba", 0.4662, 0.9055, 0.6979], ["O", 0.3121, 0.6828, 0.9646], ["Ca", 0.7971, 0.1321, 0.692], ["O", 0.681, 0.8678, 0.6945], ["O", 0.2357, 0.7565, 0.6744], ["Ca", 0.8746, 0.2946, 0.64], ["Ba", 0.0496, 0.6506, 0.7695], ["O", 0.9481, 0.1582, 0.6618], ["O", 0.2166, 0.8431, 0.5575], ["O", 0.9623, 0.0255, 0.9037], ["O", 0.8336, 0.1483, 0.9633], ["Ca", 0.6474, 0.3667, 0.808], ["O", 0.3766, 0.1762, 0.5588], ["O", 0.6199, 0.0797, 0.6654], ["Ba", 0.4078, 0.2407, 0.7222], ["O", 0.2407, 0.4612, 0.6916], ["O", 0.5442, 0.7798, 0.9086], ["O", 0.3532, 0.216, 0.6735], ["O", 0.7505, 0.4503, 0.8446], ["O", 0.0564, 0.1609, 0.7955], ["Ba", 0.1886, 0.9277, 0.6501], ["O", 0.8183, 0.7978, 0.8578], ["Ba", 0.5188, 0.5863, 0.6966], ["Ba", 0.9157, 0.3699, 0.9335], ["Ba", 0.2691, 0.3251, 0.58], ["O", 0.518, 0.4941, 0.9618], ["O", 0.7338, 0.3944, 0.9658], ["O", 0.8466, 0.6125, 0.5586], ["Ba", 0.2174, 0.8244, 0.9453], ["Ca", 0.6319, 0.2856, 0.678], ["Ca", 0.9763, 0.5156, 0.8508], ["O", 0.7037, 0.9465, 0.7941], ["Ba", 0.6297, 0.363, 0.582], ["Ba", 0.1898, 0.4058, 0.7385], ["Ca", 0.6454, 0.9986, 0.9404], ["O", 0.0349, 0.5116, 0.7324], ["Ca", 0.2053, 0.9936, 0.583], ["Ba", 0.2685, 0.3882, 0.8139], ["O", 0.9935, 0.6947, 0.9194], ["Ba", 0.6866, 0.5769, 0.7584], ["Ba", 0.8694, 0.2404, 0.7967], ["O", 0.6558, 0.4645, 0.7124], ["O", 0.4692, 0.822, 0.615], ["Ba", 0.5041, 0.2386, 0.9434], ["Ca", 0.0814, 0.5419, 0.6914], ["Ba", 0.9064, 0.8778, 0.7088], ["Ca", 0.0996, 0.0558, 0.7619], ["Ca", 0.8702, 0.7952, 0.5816], ["Ca", 0.5569, 0.0729, 0.6269], ["Ba", 0.6934, 0.2287, 0.8714], ["Ba", 0.791, 0.644, 0.9451], ["Ba", 0.7642, 0.9161, 0.644], ["Ca", 0.604, 0.9605, 0.8289], ["Ba", 0.4733, 0.9116, 0.5744], ["O", 0.0714, 0.3109, 0.5555], ["Ba", 0.0307, 0.8337, 0.8811], ["O", 0.6877, 0.8729, 0.5613], ["O", 0.6783, 0.8231, 0.9631], ["O", 0.6036, 0.1545, 0.7195], ["Ca", 0.8637, 0.1215, 0.5738], ["O", 0.3719, 0.106, 0.6132], ["O", 0.6563, 0.3396, 0.635], ["O", 0.2559, 0.0863, 0.9655], ["O", 0.9634, 0.3787, 0.8831], ["Ca", 0.7497, 0.9066, 0.8844], ["O", 0.316, 0.7883, 0.7816], ["Ba", 0.324, 0.6362, 0.877], ["O", 0.1441, 0.3328, 0.9623], ["O", 0.4447, 0.7271, 0.834], ["Ca", 0.4341, 0.3023, 0.6357], ["O", 0.1599, 0.7292, 0.8572], ["O", 0.0484, 0.8062, 0.6057], ["O", 0.3848, 0.4598, 0.6177], ["O", 0.0339, 0.5058, 0.6252], ["O", 0.3191, 0.1199, 0.7616], ["O", 0.7625, 0.254, 0.5492], ["O", 0.3384, 0.6529, 0.5617], ["Ca", 0.5284, 0.6569, 0.5928], ["Ca", 0.7911, 0.3766, 0.7276], ["Ba", 0.8868, 0.9051, 0.8107], ["Ba", 0.0741, 0.6048, 0.5811], ["O", 0.9414, 0.838, 0.6662], ["O", 0.0825, 0.4871, 0.815], ["O", 0.4872, 0.013, 0.9639], ["O", 0.9381, 0.8156, 0.7653], ["Ba", 0.5981, 0.5701, 0.8495], ["Ba", 0.4893, 0.0498, 0.7713], ["Ba", 0.0436, 0.2188, 0.8704], ["O", 0.0005, 0.7248, 0.9768], ["O", 0.6002, 0.1485, 0.8147], ["O", 0.4534, 0.5574, 0.7411], ["O", 0.764, 0.1298, 0.6082], ["O", 0.5127, 0.4953, 0.5612], ["Ba", 0.4988, 0.7158, 0.7818], ["O", 0.094, 0.1441, 0.7214], ["Ca", 0.2504, 0.7177, 0.8209], ["O", 0.7244, 0.7084, 0.6128], ["Ba", 0.0271, 0.0862, 0.9484], ["Ca", 0.473, 0.6542, 0.9448], ["Ca", 0.1516, 0.2337, 0.6807], ["O", 0.7789, 0.0681, 0.8556], ["O", 0.016, 0.0115, 0.5624], ["O", 0.8589, 0.362, 0.6846], ["O", 0.666, 0.1853, 0.9177]]}, "definitions": "The barrier for holes is the channel's valence edge less the insulator's, and that for electrons is the insulator's conduction edge less the channel's. By our own rule, the glass's valence edge passes over one filled level for every 20 anions, which in oxides usually puts it 0.2 to 0.7 eV under the highest, and with nitrogen can put it further. Its conduction edge passes over up to as many empty levels that are spread over fewer than ten atoms.", "run_times": ["r²SCAN and HSE06 on the channel's crystal (4 atoms): 11 s on 16 vCPUs (Intel Xeon).", "melt, quench and vibrations of the glass with PET-MAD, 6 runs (96 atoms): 1,419 to 2,198 s each on 4 vCPUs (AMD EPYC).", "r²SCAN relaxation of the glass in the DFT code, 6 runs (96 atoms): 370 to 1,364 s each on 16 vCPUs (Intel Xeon).", "levels of the glass in the DFT code, once with HSE06 and twice with dielectric-dependent PBE0, 6 runs (96 atoms): 378 to 647 s each on 16 vCPUs (Intel Xeon).", "melt and quench of the insulator on the channel with PET-MAD, 10 runs (277 atoms): 812 to 1,783 s each on 16 vCPUs (AMD EPYC).", "r²SCAN relaxation of the stack in the DFT code, 10 runs (367 atoms): 680 to 2,554 s each on 16 vCPUs (Intel Xeon)."]}